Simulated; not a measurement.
{"formula": "K2Sn2Ge2O7", "space_group": "P-3m1", "property": "orbital make-up of the electronic states", "method": {"name": "r²SCAN, with Löwdin's projections of the states", "program": "our DFT code", "known_error": "In our tests on 61 crystals, our DFT code and VASP agreed within 0.05 eV on a centre and 1 point on a share nine times in ten, but another choice of orbitals often changes a share by 10 to 60% of itself, and typically moves a centre by 0.1 eV, or by 0.3 for an early metal's d and 0.7 for a metal's p."}, "notes": ["Our DFT code projects the states on free atoms' orbitals, made orthogonal by Löwdin's method, and our own script averages over energy, so counts and shares are approximate.", "A shell's centre is the mean energy of the middle 80% of its filled states, over all its element's atoms, and its marks are the means around their 10% and 90% points. Its count includes its share of the bonds, so a formally empty shell has one too.", "What a shell has below the lowest energy that is counted, as in the 2s bands of N, O and F, is left out, so its count can be short.", "Energies are from the valence-band top, and states are counted down to −12 eV, or −17 for K 3p, Sn 5s and Ge 4s. A shell may have gaps between its marks, so its centre is a mean and needn't be a level. Weight in a distant band can pull a mark far out, and the centre too.", "The shares of the highest filled and the lowest empty state are means over any states that are degenerate with them. Those within 0.3 eV can differ, since a flatter band nearby can outweigh that state.", "The rest of the states lies in shells that aren't named, such as most elements' outer s, or in no orbital, as between the atoms. Most metals' empty p shells aren't projected on, so their neighbours' counts and shares take in part of that weight.", "These states are calculated without spin–orbit coupling, which would split Sn 5p.", "The remaining notes are on the crystal's structure and ground state.", "The gap in r²SCAN is typically 20 to 30% too narrow, by our tests."], "values": {"filled_shells": {"K 3p": {"electrons_per_atom": 6.0, "centre_eV": -12.48, "lower_mark_eV": -12.6, "upper_mark_eV": -12.3}, "Sn 5s": {"electrons_per_atom": 1.5, "centre_eV": -4.06, "lower_mark_eV": -7.7, "upper_mark_eV": -0.3}, "Sn 5p": {"electrons_per_atom": 1.3, "centre_eV": -2.77, "lower_mark_eV": -5.3, "upper_mark_eV": -0.5}, "Ge 4s": {"electrons_per_atom": 0.5, "centre_eV": -8.1, "lower_mark_eV": -9.3, "upper_mark_eV": -5.5}, "Ge 4p": {"electrons_per_atom": 1.0, "centre_eV": -4.91, "lower_mark_eV": -7.3, "upper_mark_eV": -3.4}, "O 2p": {"electrons_per_atom": 5.1, "centre_eV": -3.22, "lower_mark_eV": -6.5, "upper_mark_eV": -1.7}}, "shares_within_0.3_eV_of_the_valence_band_top_percent": {"Sn 5s": 42, "O 2p": 32, "Sn 5p": 20, "Ge 4p": 2, "the rest": 3}, "shares_within_0.3_eV_of_the_conduction_band_bottom_percent": {"Sn 5p": 68, "O 2p": 16, "Ge 4s": 2, "the rest": 13}, "shares_of_the_highest_filled_state_percent": {"Sn 5s": 50, "O 2p": 29, "Sn 5p": 15, "Ge 4p": 3, "Ge 4s": 1, "the rest": 2}, "shares_of_the_lowest_empty_state_percent": {"Sn 5p": 71, "O 2p": 15, "Ge 4s": 2, "the rest": 13}}, "structure": {"cell": {"a": 5.713, "c": 7.824}, "sites": [["K", "2d", "1/3", "2/3", 0.4082], ["Sn", "2d", "1/3", "2/3", 0.8698], ["Ge", "2c", 0, 0, 0.2244], ["O", "1a", 0, 0, 0], ["O", "6i", 0.1675, 0.8325, 0.7054]], "relaxed_in": "r²SCAN", "starting_structure": "a calculated one, made by putting other elements into a structure from the Materials Project or the Crystallography Open Database and relaxing it with the learned potential PET-OMat"}, "ground_state": {"method": "r²SCAN", "program": "our DFT code", "energy_above_hull_meV_per_atom": 0, "magnetic_order": "none"}, "notes_on_the_results": {"notes": ["The highest energy at which K 3p holds most of the states is −12.28 eV, and the next band begins 2.70 eV above that.", "The remaining notes are on the crystal's structure and ground state.", "The crystal's relaxation began in space group P-3 with 13 atoms in the primitive cell, and ended within 0.03 Å of the higher symmetry of space group P-3m1."]}, "run_times": {"this_property": ["Our DFT code, r²SCAN single point with density of states (13 atoms, 100 k-points, 847-point k-mesh for the density of states): 19 s on 16 vCPUs (Intel Xeon)."]}}